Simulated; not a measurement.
{"film": "amorphous Ga–Zn oxide (Ga:Zn = 1:1)", "defect": "an oxygen vacancy", "method": "Plane-wave PAW DFT in VASP 6.6.1, with the potentials In_d, Ga_d_GW, Zn, O and H, at 450 eV, in a periodic amorphous cell of about 72 metal atoms, made self-consistent at the one k-point (¼, ¼, ¼). Each run begins with a rough one in PBEsol, which in a charged cell gives a BRMIX warning, as it starts from neutral atoms. Every run is a single point at a structure that r²SCAN relaxed in our DFT code, in a cell that a learned potential had quenched. A defect's structure is a minimum from a search about one site. It needn't be the lowest there, nor its charge the stable one. The cell has one defect for about 100 O, and a uniform background cancels any charge. Its O are matched to the perfect film's by the least movement, which also names any vacant site, and a distance from the defect is from the nearest of that site and its H. r²SCAN and LAK are meta-GGAs, and HSE06 is a screened hybrid. A shift is a core electron's binding energy, as XPS sees it, less its element's mean in the perfect cell. An initial-state shift has no hole, and is that of the depth of r²SCAN's 1s level, for the metals too. A shift with the hole comes from the cost in total energy of taking an electron from one atom's O 1s, In 3d, Ga 2p or Zn 2p shell and out of the cell, while the valence electrons relax, without spin, and the atoms and the other core electrons are held. That cost less the 1s level's depth is set against its mean over eight O, or two atoms of that metal, drawn at random from the perfect cell, and the difference is added to the initial-state shift. A defect's cell is aligned with the perfect one on the levels of the half of the atoms that lie furthest from the defect. The atoms described are any hydroxyl's O, the nearest metal to any H on metal and, where electrons are trapped, the nearby metal or pair of metals whose spheres gain most s electrons in r²SCAN. Beside an H, those must also match the metals that hold the electrons in our DFT code. If that leaves no O or no metal, the most changed one is added, which is that within 4 Å whose 1s level the defect moves most, up or down. In, Ga and Zn count as bonded to O within 2.65, 2.35 and 2.5 Å, and to H within 2.45, 2.2 and 2.25, and H to O within 1.3.", "film's_making": "The film is modelled by 8 cubic, periodic and stoichiometric cells of 162 atoms, with no surface and no hydrogen of their own. A learned potential cooled each from a melt, at 10 K/ps from 1,900 to 700 K, at no pressure. r²SCAN relaxed the cells to zero pressure, though a cube keeps a shear stress of about 1 GPa, and aged them: it put a vacancy (neutral, and +2) or a proton at each O, or a hydride beside each metal atom, relaxed, undid that and relaxed again, and kept any form that was over 0.04 eV lower with no O–O or metal–metal bond. A wider search can still find lower ones. A sputtered or ALD film isn't made so, and its structure may differ.", "known_errors": "An initial-state shift can have the wrong sign beside a defect: in our first 450 or so defects, r²SCAN's hole added 0.4 to 1.0 eV at a hydroxyl, and took 0.3 to 1.0 eV from a metal with trapped electrons, 0.2 ± 0.1 from a hydride's metal and 0.1 ± 0.2 from an O beside a vacancy. Beside a charged defect that was alone, with no free carriers, the shifts would be roughly 0.2 eV higher for each positive charge and lower for each negative one, which can be 100% of them, and that isn't added. The few drawn atoms leave the zero of the shifts with a hole unsure by about 0.04 eV, or 8% of a shift of 0.5 eV. In five defects' cells, a cutoff of 600 eV or four k-points moved r²SCAN's shifts by at most 0.01 eV, or 2% of their mean size. Between gases, such shifts were within about 5% of those of PySCF with all electrons, though each metal had only two or three gases. No larger cell was tried, and no second code has repeated a film.", "lab_check": "Against hydroxyls' measured O 1s shifts in eight crystalline hydroxides and oxyhydroxides, r²SCAN's were 14% (0.16 eV) off on average, mostly too small, which passes our bar of 25%. LAK's and HSE06's were 12% off. In amorphous InGaZnO₄, ZnGa₂O₄ and ZnAl₂O₄, seven separations of O 1s from a metal's line, less the same in that metal's own oxide, were 92% (0.23 eV) off in r²SCAN, which misses that bar, though the sources themselves scatter by 0.1 to 0.3 eV. The shifts of metal–metal bonds in GaSe and InSe had the right sign and were 33% too small, but are too few for a test. No shift at a vacancy or a hydride was checked.", "series": "XPS shifts: oxygen vacancies in amorphous Ga–Zn oxide (Ga:Zn = 1:1)", "cell": {"name": "cell 7, site 116", "atoms_with_no_defect": "Ga36 Zn36 O90", "side_Å": 12.69, "film's_density_g/cm³": 5.17}, "charge": "0", "metals_about_the_vacant_site_in_the_perfect_film": "Ga2Zn", "atoms_within_4_Å_of_the_defect_or_described_below,_by_their_numbers_in_this_cell,_xyz_in_Å": "the vacant site: 0.00 0.00 0.00; Ga 8: 0.52 0.22 1.44; Ga 9: -1.21 1.13 -0.18; Zn 60: 0.28 -1.58 -1.95; O 138: -1.41 1.41 -2.02; O 156: 0.38 -1.39 2.49; O 102: 1.06 -0.03 -2.73; O 126: -2.98 0.55 0.22; O 74: 2.00 1.27 1.97; O 125: -1.56 -2.13 -1.73; O 122: -0.43 1.02 2.98; O 97: -1.37 2.77 0.82; O 76: 2.92 -1.24 1.22; O 90: 1.87 -2.52 -1.35; Ga 12: 0.05 1.43 -3.17; O 154: -0.09 -3.72 0.14; Ga 35: -1.87 -3.27 -0.22; Zn 46: -3.43 -0.77 1.62; Ga 18: -0.87 -0.56 3.82; Ga 21: -1.17 2.70 2.65; Zn 45: 0.30 -3.43 2.03", "atoms": [{"line": "O 1s of atom 76", "is": "the most changed O within 4 Å", "neighbours_(and_how_many_O_each_metal_has)": "Ga at 1.80 Å (4 O), Zn at 1.95 Å (4 O), Zn at 1.98 Å (4 O)", "from_the_defect_Å": 3.4, "in_the_perfect_film": "Ga at 1.84 Å (4 O), Zn at 2.01 Å (4 O), Zn at 2.04 Å (4 O), Ga at 2.22 Å (5 O)", "moved_from_there_Å": 0.15, "initial-state_shift_in_r²SCAN_eV": -0.01, "of_which_the_change_from_the_perfect_film_eV": -0.56, "shift_with_the_hole_eV": {"r²SCAN": -0.05, "LAK": -0.04, "HSE06": -0.04}}, {"line": "Ga 2p of atom 8", "is": "a metal with a share of the trapped electrons", "neighbours": "O at 1.89, 1.93 and 1.98 Å; nearest metal Ga at 2.54 Å", "from_the_defect_Å": 1.55, "in_the_perfect_film": "O at 1.83, 1.86, 1.89, 1.99 and 2.22 Å; nearest metal Ga at 2.87 Å", "moved_from_there_Å": 0.49, "s_electrons_gained_in_r²SCAN": 0.12, "initial-state_shift_in_r²SCAN_eV": 0.47, "of_which_the_change_from_the_perfect_film_eV": 0.27, "shift_with_the_hole_eV": {"r²SCAN": 0.04, "LAK": 0.07, "HSE06": 0.03}}, {"line": "Ga 2p of atom 9", "is": "a metal with a share of the trapped electrons", "neighbours": "O at 1.88, 1.91 and 1.92 Å; nearest metal Ga at 2.54 Å", "from_the_defect_Å": 1.66, "in_the_perfect_film": "O at 1.84, 1.84, 1.86 and 1.87 Å; nearest metal Zn at 3.13 Å", "moved_from_there_Å": 0.23, "s_electrons_gained_in_r²SCAN": 0.08, "initial-state_shift_in_r²SCAN_eV": 0.44, "of_which_the_change_from_the_perfect_film_eV": 0.23, "shift_with_the_hole_eV": {"r²SCAN": 0.01, "LAK": 0.01, "HSE06": 0.0}}], "other_atoms_within_4_Å": {"columns": "the atom (and its neighbours), its distance from the defect in Å, its initial-state shift in r²SCAN, and the change in that from the perfect film, in eV", "rows": ["Zn 60 (3 O, was 4 O) 2.53 0.97 1.02", "O 138 (Ga2Zn) 2.84 0.17 -0.02", "O 156 (Ga2Zn2) 2.88 0.18 0.14", "O 102 (Ga2Zn) 2.93 0.32 0.40", "O 126 (GaZn3) 3.04 0.41 -0.13", "O 74 (Ga2Zn) 3.08 0.10 -0.08", "O 125 (Ga2Zn) 3.15 0.64 0.38", "O 122 (Ga3) 3.18 0.11 0.06", "O 97 (Ga2Zn) 3.20 0.10 -0.14", "O 90 (Ga2Zn) 3.42 0.06 0.11", "Ga 12 (4 O) 3.48 -0.01 0.14", "O 154 (Ga2Zn) 3.73 0.21 0.13", "Ga 35 (4 O) 3.77 0.24 0.14", "Zn 46 (4 O) 3.87 0.41 -0.07", "Ga 18 (5 O, was 4 O) 3.96 0.11 0.06", "Ga 21 (4 O) 3.96 0.14 0.02", "Zn 45 (4 O) 3.99 0.10 0.12"]}, "initial-state_shifts_in_r²SCAN_of_the_cell's_89_O": {"mean_change_from_the_perfect_film_of_the_11_within_4_Å_eV": 0.03, "greatest_eV": {"here": 0.77, "at_the_same_sites_in_the_perfect_film": 0.78}, "number_over_+0.8_eV": {"here": 0, "at_the_same_sites_in_the_perfect_film": 0}}, "mean_seconds_for_one_hole_on_16_vCPUs,_with_the_last_two_starting_from_r²SCAN's_orbitals": {"the start in PBEsol": 217, "r²SCAN": 261, "LAK": 302, "HSE06": 2618}, "run_times": ["r²SCAN ground state, with core levels and field gradients, in VASP, 2 runs (161 to 162 atoms): 428 to 645 s each on 16 vCPUs (AMD EPYC).", "single points with a core hole in r²SCAN, then LAK, then HSE06, in VASP, 3 runs (161 atoms): 3,302 to 3,534 s each on 16 vCPUs (AMD EPYC).", "LAK ground state, with core levels and field gradients, in VASP (161 atoms): 638 s on 16 vCPUs (AMD EPYC).", "HSE06 ground state, with core levels and field gradients, in VASP (161 atoms): 2,614 s on 16 vCPUs (Intel Xeon)."]}